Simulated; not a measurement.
{"formula": "BAsO4", "space_group": "I-4", "property": "point defect", "of": {"defect": "interstitial As"}, "method": {"name": "HSE06 supercell at one k-point, with the atoms held where r²SCAN left them after a search in PBEsol, and corrected for its size", "program": "VASP 6.6.1, with our DFT code for the band gap and the permittivities, and pydefect 0.10.1 for the correction"}, "notes": ["Charges from +5 to −1 were calculated, in a supercell of 78 atoms whose images lie 10.0 Å apart. There, at one mean-value k-point, away from Γ, VASP relaxed 26 defect structures with PBEsol, and then, with r²SCAN, the best at each charge that the defect held. A relaxation stops, often at its first step in the second functional, once it is predicted to gain under 4 meV more in the first or 8 meV in the second, and that gain is counted. One that runs out of steps may have up to 50 meV left. The size correction (after Kumagai and Oba) uses a static permittivity of 5.1 to 6.0 by axis.", "Each charge's spin was chosen at a k-point that splits degenerate levels, and in PBEsol unless another came close there, so a higher one may be the true one. Only its likeliest places were calculated, so a lower one may have been missed. Only the nearest neighbours are listed, so longer bonds may be left out.", "The remaining notes are on the crystal's structure and ground state.", "The gap in r²SCAN is typically 20 to 30% too narrow, by our tests."], "caution": "Some of these results are doubtful; see the notes after them.", "structure": {"cell": {"a": 4.486, "c": 6.813}, "sites": [["B", "2a", 0, 0, 0], ["As", "2c", 0, 0.5, 0.25], ["O", "8g", 0.1579, 0.2246, 0.1175]], "relaxed_in": "r²SCAN", "starting_structure": "a measured one from the Crystallography Open Database"}, "values": {"host_band_gap_eV": 6.86, "stable_charges": [5, 3, 1, 0, -1], "transition_levels": [{"charges": "+5/+3", "above_valence_band_eV": 0.13, "below_conduction_band_eV": 6.73}, {"charges": "+3/+1", "above_valence_band_eV": 2.34, "below_conduction_band_eV": 4.53}, {"charges": "+1/0", "above_valence_band_eV": 3.45, "below_conduction_band_eV": 3.41}, {"charges": "0/-1", "above_valence_band_eV": 4.61, "below_conduction_band_eV": 2.25}]}, "ground_state": {"method": "r²SCAN", "program": "our DFT code", "energy_above_hull_meV_per_atom": 0, "magnetic_order": "none"}, "notes_on_the_results": {"notes": ["VASP then ran HSE06 on seven of the defect's structures and on the perfect cell, with the atoms held. Those are the states that were stable in r²SCAN or might become so, and the hybrid hasn't tested any other charge. The valence-band top is the perfect cell's highest level, moved by r²SCAN's step from its k-point to the true top, and the gap of 6.9 eV is HSE06's by our DFT code.", "As the Fermi level rises through the gap, the defect's charge goes from +5 to +3, then +1, then 0, then −1. (+5/+3) lies 0.13 eV above the valence-band top and 6.73 eV below the conduction-band bottom. It takes more than one electron at once (negative U), and there the charge +4 lies 0.93 eV higher. (+3/+1) lies 2.34 eV above the valence-band top and 4.53 eV below the conduction-band bottom. It takes more than one electron at once (negative U), and there the charge +2 lies 0.21 eV higher. (+1/0) lies 3.45 eV above the valence-band top and 3.41 eV below the conduction-band bottom. (0/−1) lies 4.61 eV above the valence-band top and 2.25 eV below the conduction-band bottom.", "Counting from the valence-band top, the study from r²SCAN's energies, in the same gap, has (+5/+3) at 0.18 eV; (+3/+1) at 2.32 eV; (+1/0) at 3.41 eV; (0/−1) at 4.54 eV.", "At a charge of +3, it has 4 O at 1.88 to 2.14 Å. At a charge of +1, it has 1 O at 1.72 Å, and 2 O atoms have moved 0.6 to 0.8 Å off their sites. At a charge of +5, it has 4 O at 1.72 Å. At a charge of 0, with one unpaired electron and 54% of the atoms' spin on one As, it has 2 O at 1.72 to 1.87 Å, and one As atom has moved 1.4 Å away from it. At a charge of −1, it has 2 O at 1.76 to 1.89 Å, and one As atom has moved 1.3 Å away from it.", "At a charge of +1, HSE06 leaves a force of 0.7 eV/Å, net of any in the perfect cell, on an atom, so that state might gain up to some tenths of an eV by relaxing.", "That near the valence-band top, and at so high a charge, (+5/+3) may not lie in the gap at all, given the error of the correction for the cell's size. At a charge of +5 the correction for the cell's size is 8.7 eV. It takes the charge as a point, and hasn't been tested here at so high a charge, so what rests on that state is less sure than usual.", "In the study in r²SCAN, the last hole at a charge of +5 is bound hardly more deeply, if at all, than one that traps itself in the perfect crystal, which gains 0.91 eV with its self-interaction avoided. So it may belong or pass to the host, and that charge may not be stable. HSE06 often makes so wide a gap too narrow, by a few tenths of an eV or, in the widest, by over 2 eV, so levels may lie further from one edge or both than is given, and one just inside the true gap may be missed.", "The remaining notes are on the crystal's structure and ground state.", "An estimate puts this formula's other structure higher. It rests on a stored DFT result in our DFT code's r²SCAN+rVV10, shifted by a fit to the scale of our DFT code's r²SCAN. Only the shift depends on a structure that a learned potential relaxed."], "on_the_method": {"known_error": "This sort of defect wasn't checked systematically, but donors' levels deeper than 0.1 eV were 0.3 eV from measured ones on average, and anion vacancies' 0.5 eV."}}, "run_times": {"this_property": ["Our DFT code, r²SCAN single point (6 atoms, 5×5×5 k-mesh): 4 s on 4 vCPUs (Intel Xeon 6975P-C).", "Our DFT code, HSE06 single point with band energies (6 atoms, 75 k-points, bands at 2 k-points): 12 s on 16 vCPUs (Intel Xeon).", "Our DFT code, r²SCAN single point with band energies (6 atoms, 7×7×7 k-mesh, bands at 4 k-points): 6 s on 4 vCPUs (Intel Xeon).", "Our DFT code, r²SCAN DFPT Γ-point phonons, permittivity and Born charges with their ground state (6 atoms, 5×5×5 k-mesh, further k-points of its own for the field's response): 17 s on 4 vCPUs (AMD EPYC).", "pydefect, finite-size charge corrections, 37 runs: 2 to 3 s each on 4 vCPUs, summing to 89 s.", "Its runs, timed or not, include those on the perfect crystal, and the semilocal search for the defect's structures."]}}